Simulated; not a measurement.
{"material": "amorphous Ti₀.₈Al₀.₂O₁.₆₃N₀.₁₈ on GaN", "family": "amorphous insulators on GaN and silicon carbide", "design": {"channel": "GaN", "host": "Ti", "guest": "Al", "share": 0.2, "nitrogen": 0.1}, "what": "one cell of amorphous Ti₀.₈Al₀.₂O₁.₆₃N₀.₁₈", "formula": "Al8Ti32N8O64", "method": "Quenched from the melt with the learned potential PET-MAD, which also gave the vibrations, and relaxed with its cell in r²SCAN (our DFT code). The gap with vibrations is from one snapshot, so its difference from the gap at rest is noisy. A gap is at Γ. It passes over one filled level for every 20 anions, and up to as many empty ones that are spread over fewer than ten atoms. The optical permittivity is from r²SCAN in VASP.", "check_against_measurements": {"summary": "Barriers for holes were compared with 18 photoemission values from three groups, mostly of simple oxides on GaN. A change of insulator within one group's values was 0.63 eV off, against 1.03 eV for predicting no change, but among the metal oxides alone it was hardly better than predicting no change. Barriers for electrons failed the same check (1.6 eV off, no better than no change), and oxynitrides, the interface's own dipole and the other properties are unchecked.", "properties": {"barrier for holes": {"bar": "missed, with an error in a change of 0.63 eV, where 0.5 was allowed and predicting no change gives 1.03", "least_change_taken_as_resolved": "0.65 eV"}}, "failed": {"barrier for electrons": "an error in a change of 1.63 eV, against a bar of 0.50 and 1.60 for predicting no change"}}, "known_limit": "Against 12 measured cases on GaN and SiC, ten of this method's conduction edges were within about 0.8 eV, as often high as low. MgO's was about 3 eV too low, and that of an oxide of Al and Ti 1.5 eV too high. So a change in the barrier for electrons between insulators was no better than predicting none.", "caveats": ["By our own rule, a cell is partly crystallised if its cations' strongest Bragg peak is over half a perfect crystal's. Glassy ones have 0.15 to 0.4 of it, and some lie between.", "The hybrid's gaps of these glasses can miss those of real films by about 2 eV either way. Silica's is 9.9 eV against a measured 8.9 (Afanas'ev and Stesmans, 2000), and MgO's barriers on GaN are 2.3 eV for holes and 0.1 for electrons, against a measured 1.2 and 2.8 (Supardan and colleagues, 2019)."], "quench_ps": 14.4, "partly_crystallised": false, "gap_ev": {"r2scan": 2.903, "hse06": 3.945, "dielectric_dependent_pbe0": 4.323, "dielectric_dependent_pbe0_with_vibrations": 4.196}, "cations": {"Al": {"anions_around": 4.25, "median_bond_angstrom": 1.796}, "Ti": {"anions_around": 5.281, "median_bond_angstrom": 1.933}}, "largest_force_left_ev_angstrom": 0.021, "structure_from_learned_potential": {"lattice_angstrom": [[11.228, 0.0, 0.0], [0.0, 11.228, 0.0], [0.0, 0.0, 11.228]], "sites_fractional": [["N", 0.8928, 0.9877, 0.0224], ["O", 0.6139, 0.514, 0.7308], ["O", 0.3637, 0.0416, 0.4791], ["Ti", 0.1066, 0.7851, 0.2246], ["Ti", 0.9821, 0.1125, 0.5984], ["O", 0.8798, 0.3259, 0.8016], ["N", 0.3089, 0.4091, 0.0626], ["Ti", 0.3212, 0.7069, 0.8805], ["Ti", 0.5806, 0.8282, 0.7457], ["O", 0.9524, 0.8601, 0.2543], ["Al", 0.5983, 0.7832, 0.4432], ["O", 0.6428, 0.6794, 0.9082], ["O", 0.0894, 0.6239, 0.262], ["Ti", 0.8428, 0.3369, 0.4466], ["Ti", 0.0103, 0.0036, 0.3548], ["Ti", 0.2458, 0.4337, 0.9123], ["Ti", 0.5787, 0.4164, 0.5571], ["O", 0.3529, 0.848, 0.9605], ["Ti", 0.0176, 0.3832, 0.7403], ["O", 0.0828, 0.2204, 0.6893], ["O", 0.9735, 0.8646, 0.7948], ["O", 0.5827, 0.4425, 0.3787], ["Ti", 0.5798, 0.2898, 0.2985], ["Ti", 0.8508, 0.9742, 0.843], ["O", 0.1629, 0.9236, 0.1035], ["O", 0.041, 0.9588, 0.5752], ["O", 0.7387, 0.231, 0.3721], ["Al", 0.7781, 0.1093, 0.0419], ["O", 0.3924, 0.1674, 0.6678], ["O", 0.2308, 0.1701, 0.3039], ["O", 0.7034, 0.6642, 0.4203], ["O", 0.7417, 0.7844, 0.0992], ["O", 0.9563, 0.6016, 0.4517], ["O", 0.7202, 0.8855, 0.8173], ["O", 0.2714, 0.8682, 0.5788], ["Ti", 0.5588, 0.9736, 0.2217], ["Ti", 0.7955, 0.3946, 0.1023], ["O", 0.658, 0.048, 0.1227], ["O", 0.9494, 0.4972, 0.6489], ["O", 0.5129, 0.271, 0.4856], ["O", 0.645, 0.3443, 0.1686], ["Ti", 0.0832, 0.5747, 0.5615], ["O", 0.165, 0.4456, 0.6511], ["O", 0.2274, 0.6127, 0.4857], ["N", 0.8674, 0.0711, 0.7097], ["O", 0.5583, 0.1145, 0.3233], ["Ti", 0.5996, 0.7039, 0.0739], ["Ti", 0.3242, 0.5701, 0.1243], ["O", 0.0503, 0.7051, 0.6485], ["O", 0.6088, 0.8105, 0.5939], ["Ti", 0.7805, 0.211, 0.7483], ["O", 0.4363, 0.7686, 0.4072], ["O", 0.3685, 0.5437, 0.2831], ["O", 0.3836, 0.9681, 0.2482], ["O", 0.7402, 0.4591, 0.9612], ["Al", 0.9329, 0.7191, 0.7562], ["Ti", 0.3104, 0.9, 0.4094], ["N", 0.2135, 0.0113, 0.7524], ["Al", 0.127, 0.2726, 0.3848], ["O", 0.5122, 0.8361, 0.1312], ["N", 0.7467, 0.4503, 0.5277], ["Ti", 0.0227, 0.5837, 0.9945], ["O", 0.0105, 0.7391, 0.0668], ["O", 0.2097, 0.169, 0.0722], ["O", 0.7977, 0.6714, 0.688], ["O", 0.9069, 0.6235, 0.8791], ["O", 0.8695, 0.2465, 0.5753], ["O", 0.4258, 0.4018, 0.6613], ["O", 0.2052, 0.7594, 0.7965], ["O", 0.438, 0.6317, 0.0358], ["Ti", 0.3741, 0.6113, 0.4265], ["Ti", 0.819, 0.5958, 0.5421], ["Ti", 0.3499, 0.0036, 0.6595], ["Ti", 0.7021, 0.0654, 0.42], ["O", 0.0522, 0.1184, 0.9183], ["O", 0.1375, 0.3678, 0.2469], ["Al", 0.4598, 0.5553, 0.7171], ["Ti", 0.3288, 0.8731, 0.1157], ["O", 0.2736, 0.7387, 0.1837], ["Al", 0.5397, 0.1791, 0.6137], ["O", 0.8231, 0.4585, 0.2858], ["Ti", 0.3592, 0.1949, 0.3998], ["O", 0.2488, 0.2868, 0.827], ["O", 0.2014, 0.6028, 0.996], ["O", 0.6323, 0.5973, 0.1845], ["Al", 0.1604, 0.153, 0.8157], ["Ti", 0.2632, 0.2829, 0.1684], ["O", 0.0479, 0.146, 0.4403], ["Ti", 0.2864, 0.3246, 0.6465], ["O", 0.0769, 0.4514, 0.8808], ["N", 0.2601, 0.2955, 0.4867], ["O", 0.4811, 0.5687, 0.5474], ["O", 0.0028, 0.3758, 0.4121], ["O", 0.3427, 0.5324, 0.8264], ["O", 0.7441, 0.1285, 0.8882], ["O", 0.6408, 0.9073, 0.3525], ["Ti", 0.0763, 0.0623, 0.0685], ["O", 0.4797, 0.9531, 0.7423], ["O", 0.0106, 0.0886, 0.2189], ["O", 0.6391, 0.2781, 0.6795], ["Ti", 0.0065, 0.4868, 0.2664], ["Ti", 0.7286, 0.5655, 0.8403], ["Al", 0.6891, 0.5422, 0.3171], ["O", 0.4153, 0.2809, 0.2576], ["O", 0.4538, 0.71, 0.7657], ["O", 0.8571, 0.0152, 0.4255], ["Ti", 0.8864, 0.8432, 0.1029], ["O", 0.8408, 0.2466, 0.0851], ["N", 0.9572, 0.4836, 0.1046], ["N", 0.1579, 0.8902, 0.352], ["O", 0.6359, 0.0674, 0.5615], ["Ti", 0.1331, 0.8785, 0.6876]]}, "structure_after_r2scan": {"lattice_angstrom": [[10.986, 0.171, -0.015], [0.171, 11.337, 0.121], [-0.015, 0.121, 11.303]], "sites_fractional": [["N", 0.8963, 0.9913, 0.0174], ["O", 0.6173, 0.5106, 0.736], ["O", 0.3664, 0.0363, 0.4784], ["Ti", 0.106, 0.7782, 0.2259], ["Ti", 0.0107, 0.1063, 0.6118], ["O", 0.8776, 0.334, 0.8054], ["N", 0.3098, 0.4083, 0.0672], ["Ti", 0.3217, 0.7035, 0.8783], ["Ti", 0.5758, 0.8243, 0.7426], ["O", 0.952, 0.8607, 0.2521], ["Al", 0.5962, 0.7822, 0.4417], ["O", 0.6393, 0.6874, 0.9004], ["O", 0.09, 0.6195, 0.2632], ["Ti", 0.8451, 0.3283, 0.4545], ["Ti", 0.007, 0.9991, 0.359], ["Ti", 0.2525, 0.4291, 0.9139], ["Ti", 0.5783, 0.4126, 0.5544], ["O", 0.3527, 0.8409, 0.9584], ["Ti", 0.0189, 0.39, 0.7465], ["O", 0.0938, 0.2398, 0.6943], ["O", 0.9679, 0.862, 0.7924], ["O", 0.5795, 0.4439, 0.3775], ["Ti", 0.5818, 0.2931, 0.3002], ["Ti", 0.847, 0.9738, 0.8417], ["O", 0.1633, 0.9261, 0.1028], ["O", 0.0291, 0.9484, 0.563], ["O", 0.7368, 0.2282, 0.3785], ["Al", 0.7786, 0.114, 0.0377], ["O", 0.391, 0.164, 0.6661], ["O", 0.233, 0.1679, 0.3107], ["O", 0.6999, 0.661, 0.4209], ["O", 0.7456, 0.7861, 0.0839], ["O", 0.9531, 0.5999, 0.4518], ["O", 0.7129, 0.8927, 0.8081], ["O", 0.2696, 0.868, 0.5779], ["Ti", 0.5583, 0.9757, 0.2193], ["Ti", 0.7965, 0.3965, 0.1037], ["O", 0.6613, 0.0511, 0.1239], ["O", 0.9472, 0.5032, 0.6513], ["O", 0.5134, 0.2701, 0.4873], ["O", 0.6432, 0.349, 0.1701], ["Ti", 0.0831, 0.5774, 0.562], ["O", 0.1683, 0.4532, 0.656], ["O", 0.2269, 0.6151, 0.4837], ["N", 0.8867, 0.0768, 0.7177], ["O", 0.5532, 0.1158, 0.3216], ["Ti", 0.6014, 0.7072, 0.0694], ["Ti", 0.3268, 0.5679, 0.1233], ["O", 0.0453, 0.7079, 0.6443], ["O", 0.6003, 0.8123, 0.5902], ["Ti", 0.7891, 0.2161, 0.7486], ["O", 0.4353, 0.7636, 0.4032], ["O", 0.367, 0.5427, 0.2827], ["O", 0.3812, 0.9634, 0.2484], ["O", 0.7376, 0.4684, 0.968], ["Al", 0.9272, 0.721, 0.7533], ["Ti", 0.3123, 0.8987, 0.4028], ["N", 0.185, 0.0254, 0.7257], ["Al", 0.1244, 0.2671, 0.3878], ["O", 0.5156, 0.8412, 0.1273], ["N", 0.7482, 0.447, 0.5281], ["Ti", 0.024, 0.5861, 0.9958], ["O", 0.0148, 0.7404, 0.0681], ["O", 0.2215, 0.1648, 0.0818], ["O", 0.7905, 0.6741, 0.6874], ["O", 0.9077, 0.6256, 0.8772], ["O", 0.8808, 0.2424, 0.5838], ["O", 0.4266, 0.3999, 0.661], ["O", 0.2023, 0.7629, 0.7944], ["O", 0.442, 0.6296, 0.0348], ["Ti", 0.3761, 0.6083, 0.4242], ["Ti", 0.8164, 0.5921, 0.5462], ["Ti", 0.3417, 0.0044, 0.6505], ["Ti", 0.6945, 0.0637, 0.4207], ["O", 0.0616, 0.1321, 0.9262], ["O", 0.1326, 0.362, 0.2486], ["Al", 0.4602, 0.5509, 0.7165], ["Ti", 0.3291, 0.8708, 0.1114], ["O", 0.274, 0.7373, 0.1796], ["Al", 0.5417, 0.1782, 0.6172], ["O", 0.8227, 0.4552, 0.2852], ["Ti", 0.3634, 0.1924, 0.4034], ["O", 0.2619, 0.2845, 0.8348], ["O", 0.2036, 0.603, 0.9943], ["O", 0.6362, 0.6055, 0.1861], ["Al", 0.1656, 0.16, 0.8185], ["Ti", 0.2648, 0.2817, 0.1722], ["O", 0.0461, 0.1408, 0.4455], ["Ti", 0.284, 0.324, 0.6466], ["O", 0.0801, 0.4509, 0.886], ["N", 0.2578, 0.293, 0.4897], ["O", 0.4834, 0.5661, 0.5484], ["O", 0.0026, 0.3735, 0.4168], ["O", 0.3486, 0.5298, 0.8306], ["O", 0.7424, 0.1308, 0.8841], ["O", 0.6352, 0.9066, 0.3521], ["Ti", 0.0799, 0.0687, 0.074], ["O", 0.4628, 0.9448, 0.7443], ["O", 0.012, 0.0886, 0.2234], ["O", 0.642, 0.2763, 0.6771], ["Ti", 0.0046, 0.4846, 0.2687], ["Ti", 0.7277, 0.5687, 0.8407], ["Al", 0.6883, 0.5424, 0.3181], ["O", 0.4135, 0.2858, 0.2645], ["O", 0.4495, 0.7048, 0.7594], ["O", 0.8481, 0.0073, 0.4114], ["Ti", 0.8888, 0.8482, 0.1004], ["O", 0.8407, 0.2485, 0.0805], ["N", 0.9576, 0.4875, 0.1066], ["N", 0.1574, 0.883, 0.3518], ["O", 0.6358, 0.0637, 0.5658], ["Ti", 0.128, 0.8732, 0.6781]]}, "run_times": ["r²SCAN and HSE06 on the channel's crystal in our DFT code (4 atoms): 11 s on 16 vCPUs (Intel Xeon).", "melt, quench and vibrations of the glass with PET-MAD, 6 runs (112 atoms): 1,138 to 1,196 s each on 4 vCPUs (Intel Xeon).", "r²SCAN relaxation of the glass in our DFT code, 6 runs (112 atoms): 337 to 763 s each on 16 vCPUs (AMD EPYC, Intel Xeon).", "levels of the glass in our DFT code, once with HSE06 and twice with dielectric-dependent PBE0, 6 runs (112 atoms): 339 to 1,018 s each on 16 vCPUs (AMD EPYC).", "melt and quench of the insulator on the channel with PET-MAD, 10 runs (289 atoms): 732 to 1,384 s each on 16 vCPUs (AMD EPYC, Intel Xeon).", "r²SCAN relaxation of the stack in our DFT code, 10 runs (379 atoms): 357 to 1,357 s each on 16 vCPUs (AMD EPYC, Intel Xeon)."]}